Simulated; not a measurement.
{"formula": "LaNi2Pt3", "space_group": "P6/mmm", "property": "optical response and colour of a metal", "method": {"name": "r²SCAN", "program": "dft", "known_error": "In our tests on 21 metals, its reflectance near 633 nm missed the measured one by 4 percentage points in the median, but by 19 to 28 in copper, TiN and AuAl₂, and in an earlier test by 38 in VN."}, "notes": ["The spectrum is that of independent particles, without local fields or spin–orbit coupling. The free electrons' damping isn't calculated, but taken as 0.1 eV. The transitions between bands are smeared by 0.1 eV, and their lifetimes, which would smooth peaks and dips, are left out.", "A reflectance is a flat surface's at normal incidence, and the colour is that of its mirror reflection in daylight. They and ε are means over polarisations. The film is free-standing and has that mean ε, and the sunlight is AM1.5G. The sphere is far smaller than the wavelength, and a value for a range is a mean over photon energy. The dip is the lowest clear local minimum from 390 to 750 nm, and its place is only rough.", "These are the figures of the magnetic order that is given, and can change much with that order. The plasma energy and colour can be far off if the moments are false. r²SCAN misplaces the f levels of La, so the transitions from or to them are unreliable.", "The lowest plasmon is taken as the first energy at which ε₁ rises through zero with an ε₂ under 2, or under 5 if that zero is sharp."], "caution": "The crystal's structure or ground state is in some doubt; see the notes after the results.", "structure": {"cell": {"a": 5.365, "c": 4.05}, "sites": [["La", "1a", 0, 0, 0], ["Ni", "2c", "1/3", "2/3", 0], ["Pt", "3g", 0.5, 0, 0.5]], "relaxed_in": "r²SCAN", "starting_structure": "a calculated one from the Open Quantum Materials Database"}, "values": {"unscreened_plasma_energy_of_free_electrons_eV": 3.83, "least_unscreened_plasma_energy_over_polarisations_eV": 3.74, "polarisation_of_plasmon_and_onset": "none, as they are those of the mean ε", "lowest_plasmon_eV": null, "interband_onset_eV": null, "reflectance_percent": {"450 nm": 60, "550 nm": 60, "633 nm": 65, "650 nm": 65}, "permittivity_at_633_nm": {"ε1": -9.0, "ε2": 24}, "dip_in_reflectance": {"wavelength_nm": 490, "reflectance_percent": 56}, "interband_ε2": {"0.5 eV": 65, "0.75 eV": 60, "1 eV": 57, "1.25 eV": 44, "1.5 eV": 34, "2 eV": 23, "3 eV": 15, "5 eV": 6.0}, "plasmonic_quality_−ε1/ε2_at_633_nm": 0.38, "colour_CIELAB": {"L*": 82, "a*": 4, "b*": 2, "C*": 5}, "sunlight_absorbed_by_an_opaque_piece_percent": 35, "daylight_through_a_10_nm_film_percent": 23, "width_of_hyperbolic_range_eV": 0.0, "absorption_of_a_small_sphere_in_water_um2_per_um3": {"400 to 700 nm": 15, "700 to 1350 nm": 3.6}, "mean_interband_ε2_from_800_to_2500_nm": 52}, "ground_state": {"method": "r²SCAN", "program": "dft", "energy_above_hull_meV_per_atom": 0, "magnetic_order": "antiferromagnetic", "kind_of_order_is_decided_in_this_method": false}, "notes_on_the_results": {"notes": ["The free electrons' plasma energy is 3.83 eV (3.7 across c and 4.0 along c). The mean ε₁ first rises through zero at 6.51 eV, but with an ε₂ of 4.5 that is too damped to count as a plasmon. With such a loss a zero counts only if its width is under a fifth of its energy, and this one's width is more than that energy. The mean ε has no plasmon up to 24 eV.", "Up to 8 eV, the mean ε₂ of the transitions between bands has a local peak of 5.4 at 7.2 eV. It is already over 1 at 0.3 eV, the lowest energy that is looked at, so no onset is given.", "At 633 nm, depending on the polarisation, it reflects 63% across c and 67% along c, a contrast of 4 points.", "The absorption of a small sphere of it in water has no strong, clear peak between 0.5 and 5 eV, but rises to 86 μm² per μm³ by 5 eV. The sphere's plasmon needs ε₁ near −3.5 and a small ε₂.", "From 7.03 eV to 7.48 eV, ε₁ is negative for one polarisation and positive for another, and that is the widest of several such stretches. But to count as hyperbolic it has to be larger in size than ε₂ in both, and no such range is 0.05 eV wide. Within that stretch it comes nearest at 7.16 eV, where ε is −0.76 + 5.8i across c and 0.64 + 4.7i along c.", "The remaining notes are on the crystal's structure and ground state.", "The magnetic order is undecided, since the lowest states are too close to rank with confidence. DFT often gives a metal weak moments that the real one lacks, so this one's may not be real.", "The moments vanish in a run with spin–orbit coupling, so the magnetic order that is given may exist only without it."]}, "run_times": {"this_property": ["r²SCAN single point with independent-particle optics (12 atoms, 486 k-points, 237 bands, k·p interpolation between the k-points, spin-polarised): 2.4 min on 16 vCPUs (AMD EPYC)."]}}